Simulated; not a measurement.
{"formula": "TcCl4", "space_group": "Pbca", "property": "effective masses", "method": {"name": "r²SCAN+rVV10 without spin–orbit coupling or phonons, as the bare bands' conductivity masses, averaged over each edge's carriers at 300 K", "program": "The DFT code and BoltzTraP2 26.3.1"}, "notes": ["A carrier's mass is the harmonic mean over directions.", "The distance to the next band is the least at one k-point, among the states within 0.1 eV of the edge.", "The masses are averaged over magnetic domains.", "The moments are held in their order, which a real crystal may have lost at 300 K. Another order, even of nearly the same energy, can halve or double a heavy mass.", "Values are capped at 50 mₑ. A heavier mass is only rough, and the interpolation's noise can make it far too light.", "The remaining notes are on the crystal's structure and ground state.", "Without a U, the gap in r²SCAN+rVV10 of a compound with moments on an open d shell can be several times too narrow.", "r²SCAN+rVV10 can choose the wrong magnetic order, or give one to a crystal that really has none."], "caution": "Some of these results are doubtful; see the notes after them.", "values": {"electron_mass_mₑ": 31, "electron_masses_by_direction_mₑ": {"along a": 16, "along c": 48, "along b": "over 50"}, "electron_density_of_states_mass_mₑ": 11, "effective_density_of_conduction_states_at_300_K_per_cm3": 9.6e+20, "distance_to_the_next_conduction_band_of_its_spin_eV": 0.0, "hole_mass_mₑ": 41, "hole_masses_by_direction_mₑ": {"along c": 28, "along b": 35, "along a": "over 50"}, "hole_density_of_states_mass_mₑ": 12, "effective_density_of_valence_states_at_300_K_per_cm3": 1e+21, "distance_to_the_next_valence_band_of_its_spin_eV": 0.0}, "structure": {"cell": {"a": 6.022, "b": 11.542, "c": 13.978}, "sites": [["Tc", "8c", 0.0962, 0.1284, 0.1782], ["Cl", "8c", 0.0544, 0.7482, 0.4303], ["Cl", "8c", 0.0778, 0.7444, 0.1917], ["Cl", "8c", 0.2294, 0.5122, 0.3084], ["Cl", "8c", 0.2468, 0.0088, 0.0695]], "relaxed_in": "r²SCAN+rVV10", "starting_structure": "a measured one from the Crystallography Open Database"}, "ground_state": {"method": "r²SCAN+rVV10", "program": "dft", "energy_above_hull_meV_per_atom": 0, "magnetic_order": "antiferromagnetic"}, "notes_on_the_results": {"notes": ["Electrons: 16.1 mₑ along a, 47.5 along c and 71 along b, with a harmonic mean of 30.8. Their density-of-states mass, with all bands and valleys, is 11.4 mₑ. At the edge's own wavevector, the next band of its spin lies 0.03 eV higher. Among the states within 0.1 eV of the edge, that vertical distance falls to zero.", "Holes: 28.2 mₑ along c, 35.4 along b and 100 along a, with a harmonic mean of 40.8. Their density-of-states mass, with all bands and valleys, is 11.7 mₑ. At the edge's own wavevector, the next band of its spin lies 0.04 eV lower. Among the states within 0.1 eV of the edge, that vertical distance falls to zero.", "The gap of these bands, 1.59 eV, is well under HSE06's, 2.70, so their edges may be other states than the real ones, or have other shapes.", "The magnetic cell is twice as large as the crystal's primitive cell. That folds the bands, so the next band can be the same one, brought from another wavevector."], "on_the_method": {"known_error": "We have no test on magnets or on bands as narrow as its electrons' and holes', whose masses depend strongly on the functional, and whose real carriers often hop as small polarons."}}, "run_times": {"this_property": ["r²SCAN+rVV10 single point with band energies, 9 runs (80 atoms, 3×3×3 k-mesh, spin-polarised): from 2.2 min (bands at 1 k-point) to 17 min (bands at 104 k-points) on 16 vCPUs (AMD EPYC), summing to 1.8 h.", "BoltzTraP2, band interpolation and Boltzmann transport (80 atoms, 86 bands, 45 irreducible k-points): 5 s on 4 vCPUs (Intel Xeon).", "Together these used 29 vCPU-hours."]}}